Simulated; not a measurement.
{"series": "Wet etching by H₃PO₄, with 3 further water molecules: Si(SiH₃)–SiH₃, with H or OH on the centre", "what_changes": "the number of OH groups on the centre", "about": "These values are gathered from the members' own records, and the series may have further members that aren't given here. A pair of members is compared in the methods that have both. The methods disagree on it if two put it in opposite orders, each by more than any stated margin, and it's otherwise too close to tell if one is within that margin. Signs are counted likewise. A percentage is null where the mean size is within the margin. Agreement between methods doesn't show that they're right.", "quantities": [{"quantity": "the free-energy barrier at 25 °C, in kJ/mol, as the largest rise from the separate reactants, their complex or an intermediate", "methods_and_checks": ["Each cluster is a free molecule, whose name gives the bond that breaks after a dash, or as atoms 1 and 2 of its SMILES, and one step's rate isn't a film's etch rate. The functionals' values are def2-TZVPD single points by PySCF 2.15.1, in SMD water unless another continuum is named, on B3LYP-D4's structures, which a learned potential proposed, and with B3LYP-D4's vibrations. Any CCSD(T) is Psi4 1.11's DLPNO, with MP2's correction to the basis limit and ωB97M-V's solvation. The separate reactants are the cluster alone, and the etchant with its waters, each at 1 mol/L but for water, which is pure. Every method's barrier is along the path whose top is the lowest found by ωB97M-V, though it may start from a minimum beside that path, and every method's highest free energy is on that same path, which needn't be the lowest by the other methods. These calculations missed their check against measurements. ωB97M-V's barriers are 13 kJ/mol (17%) off on average for molecules in water, and order 49 of 53 clearly different pairs rightly, but its differences are about as far off as the measured ones are large. Against films' etch rates it's 27 kJ/mol (30%) off for Si, Ge and their compounds, and 44 (54%) too low for metals' oxides. It orders only 24 of 35 clear pairs of films rightly, and wrongly makes nitride faster than silica in dilute HF, and Ge slower than Si in H₂O₂."], "members": [{"member": "SiH₂(SiH₃)–SiH₃", "note": "Direct.", "ωB97M-V": 133.5, "PBE0-D3(BJ)": 132.5, "r²SCAN-D4": 130.1, "LC-ωPBE-D3(BJ)": 142.8, "ωB97M-V in C-PCM": 138.4}, {"member": "SiH(SiH₃)(OH)–SiH₃", "note": "Direct.", "ωB97M-V": 107.6, "PBE0-D3(BJ)": 106.0, "r²SCAN-D4": 106.4, "LC-ωPBE-D3(BJ)": 120.7, "CCSD(T)": 122.9, "ωB97M-V in C-PCM": 112.9}, {"member": "Si(SiH₃)(OH)₂–SiH₃", "note": "Direct.", "ωB97M-V": 92.1, "PBE0-D3(BJ)": 89.5, "r²SCAN-D4": 86.2, "LC-ωPBE-D3(BJ)": 106.9, "ωB97M-V in C-PCM": 95.9}], "agreement": {"margin": 4.0, "all methods": {"on_each_member's_sign": {"agree": 3, "disagree": 0}, "on_each_pair's_order": {"agree": 3, "disagree": 0}}, "PBE0-D3(BJ) against ωB97M-V": {"on_each_member's_sign": {"agree": 3, "disagree": 0}, "on_each_pair's_order": {"agree": 3, "disagree": 0}, "mean_difference": -1.73, "mean_absolute_difference_as_percent_of_the_mean_size": 1.6, "mean_absolute_difference_in_changes_between_members_as_percent_of_their_mean_size": 3.9}, "r²SCAN-D4 against ωB97M-V": {"on_each_member's_sign": {"agree": 3, "disagree": 0}, "on_each_pair's_order": {"agree": 3, "disagree": 0}, "mean_difference": -3.5, "mean_absolute_difference_as_percent_of_the_mean_size": 3.2, "mean_absolute_difference_in_changes_between_members_as_percent_of_their_mean_size": 11.4}, "LC-ωPBE-D3(BJ) against ωB97M-V": {"on_each_member's_sign": {"agree": 3, "disagree": 0}, "on_each_pair's_order": {"agree": 3, "disagree": 0}, "mean_difference": 12.4, "mean_absolute_difference_as_percent_of_the_mean_size": 11.2, "mean_absolute_difference_in_changes_between_members_as_percent_of_their_mean_size": 13.3}, "ωB97M-V in C-PCM against ωB97M-V": {"on_each_member's_sign": {"agree": 3, "disagree": 0}, "on_each_pair's_order": {"agree": 3, "disagree": 0}, "mean_difference": 4.67, "mean_absolute_difference_as_percent_of_the_mean_size": 4.2, "mean_absolute_difference_in_changes_between_members_as_percent_of_their_mean_size": 3.6}}}, {"quantity": "the path's highest free energy above the separate reactants at 25 °C, in kJ/mol", "methods_and_checks": ["Each cluster is a free molecule, whose name gives the bond that breaks after a dash, or as atoms 1 and 2 of its SMILES, and one step's rate isn't a film's etch rate. The functionals' values are def2-TZVPD single points by PySCF 2.15.1, in SMD water unless another continuum is named, on B3LYP-D4's structures, which a learned potential proposed, and with B3LYP-D4's vibrations. Any CCSD(T) is Psi4 1.11's DLPNO, with MP2's correction to the basis limit and ωB97M-V's solvation. The separate reactants are the cluster alone, and the etchant with its waters, each at 1 mol/L but for water, which is pure. Every method's barrier is along the path whose top is the lowest found by ωB97M-V, though it may start from a minimum beside that path, and every method's highest free energy is on that same path, which needn't be the lowest by the other methods. These calculations missed their check against measurements. ωB97M-V's barriers are 13 kJ/mol (17%) off on average for molecules in water, and order 49 of 53 clearly different pairs rightly, but its differences are about as far off as the measured ones are large. Against films' etch rates it's 27 kJ/mol (30%) off for Si, Ge and their compounds, and 44 (54%) too low for metals' oxides. It orders only 24 of 35 clear pairs of films rightly, and wrongly makes nitride faster than silica in dilute HF, and Ge slower than Si in H₂O₂."], "members": [{"member": "SiH₂(SiH₃)–SiH₃", "ωB97M-V": 133.5, "PBE0-D3(BJ)": 132.5, "r²SCAN-D4": 130.1, "LC-ωPBE-D3(BJ)": 142.8, "ωB97M-V in C-PCM": 138.4}, {"member": "SiH(SiH₃)(OH)–SiH₃", "ωB97M-V": 107.6, "PBE0-D3(BJ)": 106.0, "r²SCAN-D4": 106.4, "LC-ωPBE-D3(BJ)": 120.7, "CCSD(T)": 122.9, "ωB97M-V in C-PCM": 112.9}, {"member": "Si(SiH₃)(OH)₂–SiH₃", "ωB97M-V": 92.1, "PBE0-D3(BJ)": 89.5, "r²SCAN-D4": 86.2, "LC-ωPBE-D3(BJ)": 106.9, "ωB97M-V in C-PCM": 95.9}], "agreement": {"margin": 4.0, "all methods": {"on_each_member's_sign": {"agree": 3, "disagree": 0}, "on_each_pair's_order": {"agree": 3, "disagree": 0}}, "PBE0-D3(BJ) against ωB97M-V": {"on_each_member's_sign": {"agree": 3, "disagree": 0}, "on_each_pair's_order": {"agree": 3, "disagree": 0}, "mean_difference": -1.73, "mean_absolute_difference_as_percent_of_the_mean_size": 1.6, "mean_absolute_difference_in_changes_between_members_as_percent_of_their_mean_size": 3.9}, "r²SCAN-D4 against ωB97M-V": {"on_each_member's_sign": {"agree": 3, "disagree": 0}, "on_each_pair's_order": {"agree": 3, "disagree": 0}, "mean_difference": -3.5, "mean_absolute_difference_as_percent_of_the_mean_size": 3.2, "mean_absolute_difference_in_changes_between_members_as_percent_of_their_mean_size": 11.4}, "LC-ωPBE-D3(BJ) against ωB97M-V": {"on_each_member's_sign": {"agree": 3, "disagree": 0}, "on_each_pair's_order": {"agree": 3, "disagree": 0}, "mean_difference": 12.4, "mean_absolute_difference_as_percent_of_the_mean_size": 11.2, "mean_absolute_difference_in_changes_between_members_as_percent_of_their_mean_size": 13.3}, "ωB97M-V in C-PCM against ωB97M-V": {"on_each_member's_sign": {"agree": 3, "disagree": 0}, "on_each_pair's_order": {"agree": 3, "disagree": 0}, "mean_difference": 4.67, "mean_absolute_difference_as_percent_of_the_mean_size": 4.2, "mean_absolute_difference_in_changes_between_members_as_percent_of_their_mean_size": 3.6}}}, {"quantity": "the free energy of the whole reaction with the neutral reagent, between separate molecules with no explicit water at 25 °C, in kJ/mol", "methods_and_checks": ["Each cluster is a free molecule, whose name gives the bond that breaks after a dash, or as atoms 1 and 2 of its SMILES, and one step's rate isn't a film's etch rate. The functionals' values are def2-TZVPD single points by PySCF 2.15.1, in SMD water unless another continuum is named, on B3LYP-D4's structures, which a learned potential proposed, and with B3LYP-D4's vibrations. Any CCSD(T) is Psi4 1.11's DLPNO, with MP2's correction to the basis limit and ωB97M-V's solvation. The separate reactants are the cluster alone, and the etchant with its waters, each at 1 mol/L but for water, which is pure.", "Against eight measured equilibria, ωB97M-V's net reactions are 28 kJ/mol (109%) too favourable for the four in which HF replaces a borate's OH, and 6 (47%) off on average for the rest."], "members": [{"member": "SiH₂(SiH₃)–SiH₃", "ωB97M-V": -70.4, "PBE0-D3(BJ)": -49.0, "r²SCAN-D4": -59.4, "LC-ωPBE-D3(BJ)": -59.5, "CCSD(T)": -65.7, "ωB97M-V in C-PCM": -72.8}, {"member": "SiH(SiH₃)(OH)–SiH₃", "ωB97M-V": -105.8, "PBE0-D3(BJ)": -83.9, "r²SCAN-D4": -95.1, "LC-ωPBE-D3(BJ)": -95.1, "CCSD(T)": -101.3, "ωB97M-V in C-PCM": -107.5}, {"member": "Si(SiH₃)(OH)₂–SiH₃", "ωB97M-V": -124.8, "PBE0-D3(BJ)": -104.0, "r²SCAN-D4": -116.9, "LC-ωPBE-D3(BJ)": -112.7, "CCSD(T)": -121.8, "ωB97M-V in C-PCM": -130.5}], "agreement": {"margin": 4.0, "all methods": {"on_each_member's_sign": {"agree": 3, "disagree": 0}, "on_each_pair's_order": {"agree": 3, "disagree": 0}}, "PBE0-D3(BJ) against ωB97M-V": {"on_each_member's_sign": {"agree": 3, "disagree": 0}, "on_each_pair's_order": {"agree": 3, "disagree": 0}, "mean_difference": 21.4, "mean_absolute_difference_as_percent_of_the_mean_size": 21.3, "mean_absolute_difference_in_changes_between_members_as_percent_of_their_mean_size": 2.0}, "r²SCAN-D4 against ωB97M-V": {"on_each_member's_sign": {"agree": 3, "disagree": 0}, "on_each_pair's_order": {"agree": 3, "disagree": 0}, "mean_difference": 9.87, "mean_absolute_difference_as_percent_of_the_mean_size": 9.8, "mean_absolute_difference_in_changes_between_members_as_percent_of_their_mean_size": 5.7}, "LC-ωPBE-D3(BJ) against ωB97M-V": {"on_each_member's_sign": {"agree": 3, "disagree": 0}, "on_each_pair's_order": {"agree": 3, "disagree": 0}, "mean_difference": 11.2, "mean_absolute_difference_as_percent_of_the_mean_size": 11.2, "mean_absolute_difference_in_changes_between_members_as_percent_of_their_mean_size": 2.6}, "CCSD(T) against ωB97M-V": {"on_each_member's_sign": {"agree": 3, "disagree": 0}, "on_each_pair's_order": {"agree": 3, "disagree": 0}, "mean_difference": 4.07, "mean_absolute_difference_as_percent_of_the_mean_size": 4.1, "mean_absolute_difference_in_changes_between_members_as_percent_of_their_mean_size": 3.1}, "ωB97M-V in C-PCM against ωB97M-V": {"on_each_member's_sign": {"agree": 3, "disagree": 0}, "on_each_pair's_order": {"agree": 3, "disagree": 0}, "mean_difference": -3.27, "mean_absolute_difference_as_percent_of_the_mean_size": 3.3, "mean_absolute_difference_in_changes_between_members_as_percent_of_their_mean_size": 7.4}}}]}